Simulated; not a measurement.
{"formula": "La4AlSnO", "space_group": "Cmcm", "property": "plasma frequency and Fermi velocity", "method": {"name": "r²SCAN", "program": "The DFT code and BoltzTraP2 26.3.1", "known_error": "In our tests on 28 metals, its plasma frequencies missed the measured ones by 13% in the median and were mostly too high, most of all in the magnets Fe and FeSn, at 1.7 and 2.6 times the measured."}, "notes": ["BoltzTraP2 interpolated the bands from 622 irreducible k-points. The sums over the Fermi surface are at 300 K, without spin–orbit coupling. The plasma frequency is Drude's, unscreened. All electrons are taken to have one mean free path λ, which isn't calculated. Correlations that make electrons heavier are left out.", "These are the figures of the magnetic order that is given, and can change much with that order."], "caution": "The crystal's structure or ground state is in some doubt; see the notes after the results.", "structure": {"cell": {"a": 6.862, "b": 17.553, "c": 6.857}, "sites": [["La", "4c", 0, 0.0624, 0.25], ["La", "4c", 0, 0.4213, 0.25], ["La", "8d", 0.25, 0.25, 0], ["Al", "4c", 0, 0.8824, 0.25], ["Sn", "4c", 0, 0.6111, 0.25], ["O", "4c", 0, 0.2723, 0.25]], "relaxed_in": "r²SCAN", "starting_structure": "a calculated one from the Alexandria database"}, "values": {"plasma_frequency_eV": 2.02, "rms_fermi_velocity_1e5_m_per_s": 2.54, "resistivity_times_mean_free_path_1e-16_ohm_m2": 33.0, "lowest_plasma_frequency_eV": 1.93, "highest_plasma_frequency_eV": 2.16, "resistivity_times_mean_free_path_along_best_axis_1e-16_ohm_m2": 28.1, "resistivity_times_mean_free_path_along_worst_axis_1e-16_ohm_m2": 36.5, "spin_polarisation_of_current_percent": 6}, "ground_state": {"method": "r²SCAN", "program": "dft", "energy_above_hull_meV_per_atom": 83, "magnetic_order": "ferromagnetic", "kind_of_order_is_decided_in_this_method": false}, "notes_on_the_results": {"notes": ["The plasma frequency is 2.16 eV along c, 1.96 along a and 1.93 along b, with a root mean square of 2.02.", "The resistivity times λ is 28.1 × 10⁻¹⁶ Ω m² along c, 35.8 along b and 36.5 along a, with a harmonic mean of 33.0.", "The mean plasma frequency is 1.47 eV for the majority spin and 1.39 eV for the minority spin, which add in squares. In these sums the two spins have 0.50 and 0.22 states per eV and atom, with root-mean-square velocities of 2.22 and 3.14 × 10⁵ m/s. With one relaxation time, the current's spin polarisation is 6%, in favour of the majority spin.", "The remaining notes are on the crystal's structure and ground state.", "The magnetic order is undecided, since a rougher run with opposed spins, which are slight within the atomic spheres, ended near or below parallel spins and wasn't followed up. DFT often gives a metal weak moments that the real one lacks, so this one's may not be real."]}, "run_times": {"this_property": ["r²SCAN single point with band energies, 7 runs (14 atoms, 200 k-points, spin-polarised): from 22 s (bands at 42 k-points) to 2.2 min (bands at 320 k-points) on 16 vCPUs, summing to 9.0 min.", "BoltzTraP2, band interpolation and Boltzmann transport, 4 runs (14 atoms): from 3 s (15 bands, 42 irreducible k-points) to 4 s (17 bands, 622 irreducible k-points) on 4 vCPUs (AMD EPYC), summing to 13 s.", "Together these used 2.4 vCPU-hours."]}}